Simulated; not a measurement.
{"formula": "MgZn3O4", "space_group": "Cm", "property": "doping limits", "method": {"name": "r²SCAN supercells of the charged native defects, at one k-point, corrected for their size, and set against HSE06's band edges", "program": "VASP 6.6.1, with our DFT code for the band edges and the permittivity, and pydefect 0.10.1 for the correction", "known_error": "Where two crystals' limits differed by 0.75 eV or more, the one with the lower value had reached the higher measured carrier density in 26 of 26 p-type pairs, mostly against three oxides, and 36 of 47 n-type ones, and in wide gaps the limits can be too hopeful by 0.7 eV or more."}, "notes": ["The limits are from vacancies of Mg, Zn and O; interstitial Mg, Zn and O; the antisites O on Mg, O on Zn, Mg on O and Zn on O. Of the sites of O, only three were calculated. Net charges are in brackets, with any spin. With its electrons paired, each is taken at its usual charges, or, if it has none, at growing charges of both signs, up to one that is too great for it, and beyond 4 only as far as its ions' full charges lead. Unpaired electrons are tried where one of those states has a level for them. A listed state needn't be the defect's stable one anywhere in the gap, and at a high charge may include carriers that the host traps beside it. The supercell has 72 atoms, and its images lie 9.8 Å apart. There, at one mean-value k-point, away from Γ, VASP relaxed 108 defect structures with PBEsol, and then, with r²SCAN, each defect's best at each charge that it held. A relaxation stops, often at its first step in the second functional, once it is predicted to gain under 4 meV more in the first or 8 meV in the second, and that gain is counted. One that runs out of steps may have up to 50 meV left. The size correction (after Kumagai and Oba) uses a static permittivity of 7.6 to 8.6 by axis.", "A limit is the Fermi level at which the first of these native defects costs nothing, and says nothing of whether a dopant dissolves or is shallow.", "The remaining notes are on the crystal's structure and ground state.", "The gap of an oxide of Zn, Cd, In or tetravalent Sn in r²SCAN is often half the real one."], "caution": "Some of these results are doubtful; see the notes after them.", "structure": {"cell": {"a": 11.784, "b": 3.25, "c": 5.609, "beta": 118.43}, "sites": [["Mg", "2a", 0, 0, 0], ["Zn", "2a", 0.2474, 0, 0.9094], ["Zn", "2a", 0.4985, 0, 0.495], ["Zn", "2a", 0.7481, 0, 0.4147], ["O", "2a", 0.0565, 0, 0.7219], ["O", "2a", 0.3064, 0, 0.3042], ["O", "2a", 0.5571, 0, 0.2204], ["O", "2a", 0.8096, 0, 0.8084]], "relaxed_in": "r²SCAN", "starting_structure": "a calculated one from the Materials Project"}, "values": {"host_band_gap_eV": 3.08, "p_type_limit_above_valence_band_eV": 0.24, "n_type_limit_below_conduction_band_eV": -1.55, "growth_for_these_limits": "the best for each doping"}, "ground_state": {"method": "r²SCAN", "program": "our DFT code", "energy_above_hull_meV_per_atom": 25, "magnetic_order": "none"}, "notes_on_the_results": {"notes": ["Aligned by the mean electrostatic potential, HSE06's valence-band top lies 0.92 eV below r²SCAN's, and its conduction-band bottom 0.34 eV above r²SCAN's, whose gap is 1.81 eV with the supercell's settings. The chemical potentials are bounded by the crystal's competing phases, calculated in our DFT code with r²SCAN at 0 K, and by O₂ at 1000 K and 1 bar, with free energies from CODATA and the NIST-JANAF tables. Any lower form of its own formula is ignored. These energies put the crystal 25 meV per atom above its competing phases of other formulas, which is within the functional's error, so it is taken as level with them, which narrows the chemical potentials' range or fixes them.", "p-type limit: 0.24 eV, counted from the valence-band top into the gap. With the Fermi level there, the O vacancy (2+) costs nothing. This is with chemical potentials, counted from the elements at 0 K, of −4.85 eV for Mg, −2.17 eV for Zn and −1.10 eV for O, in equilibrium with O₂ gas at 1000 K and 1 bar, solid MgO from the Materials Project and solid ZnO from the Materials Project.", "In that growth, with the Fermi level at the valence-band top, the formation energies, in the order in which the donors would pin it, are −0.47 eV for the O vacancy (2+), 0.31 eV for interstitial Zn (2+), 0.32 eV for interstitial Mg (2+), 1.17 eV for Zn on O (4+), 1.32 eV for Mg on O (4+), 2.00 eV for Zn on O (3+, spin 1/2), 2.49 eV for Mg on O (3+, spin 1/2), 2.44 eV for Zn on O (2+), 1.46 eV for the O vacancy (+, spin 1/2), 3.41 eV for Mg on O (2+), 4.83 eV for O on Mg (2+), 6.44 eV for O on Zn (2+), 4.89 eV for O on Mg (+, spin 1/2) and 4.89 eV for O on Zn (+, spin 1/2). Where a defect costs more at a greater charge, by these energies it never takes that charge with the Fermi level in the gap. Around the O vacancy (2+), its 4 nearest Zn (at first 1.98 Å away) move about 0.4 Å outwards.", "n-type limit: −1.55 eV, counted from the conduction-band bottom into the gap, and so inside the band. Only with the Fermi level there would the Mg vacancy (2−) cost nothing. This is with chemical potentials, counted from the elements at 0 K, of −2.67 eV for Mg, 0.00 eV for Zn and −3.27 eV for O, in equilibrium with elemental Zn, solid MgO from the Materials Project and solid ZnO from the Materials Project.", "In that growth, with the Fermi level at the conduction-band bottom, the formation energies, in the order in which the acceptors would pin it, are 3.10 eV for the Mg vacancy (2−), 3.13 eV for the Zn vacancy (2−), 4.07 eV for interstitial O (2−), 8.83 eV for O on Zn (4−), 9.45 eV for O on Mg (4−), 8.30 eV for O on Zn (3−, spin 1/2), 8.95 eV for O on Mg (3−, spin 1/2), 6.99 eV for Zn on O (2−), 7.57 eV for O on Mg (2−), 7.68 eV for O on Zn (2−), 4.40 eV for the Mg vacancy (−, spin 1/2), 4.42 eV for the Zn vacancy (−, spin 1/2), 4.59 eV for interstitial O (−, spin 1/2), 5.81 eV for Zn on O (−, spin 1/2), 8.33 eV for O on Mg (−, spin 1/2) and 8.69 eV for O on Zn (−, spin 1/2). Where a defect costs more at a greater charge, by these energies it never takes that charge with the Fermi level in the gap. Around the Mg vacancy (2−), its 4 nearest O (at first 1.96 Å away) move about 0.2 Å outwards.", "HSE06 often falls short in a gap this wide. DD-RSH-CAM, a hybrid whose exact exchange follows the crystal's screening in r²SCAN, puts the band edges 4.7 eV apart, by our DFT code and without spin–orbit coupling. In oxides that is often 0.5 eV or more too wide. With its edges in place of HSE06's, the same defects would give a p-type limit of 1.59 eV and an n-type limit of −1.24 eV. In our tests on four oxides and nitrides, published n-type limits lay within about 0.2 eV of DD-RSH-CAM's, and three p-type ones between the two hybrids'.", "O on Mg (4+), O on Mg (3+), O on Zn (4+) and O on Zn (3+) are left out, since each doesn't hold that charge here, and takes electrons from the valence band or from distant atoms. Mg on O (2−), Mg on O (−), Zn on O (4−) and Zn on O (3−) are left out, since each doesn't hold that charge here, and gives electrons to the conduction band or to distant atoms. Whether a defect holds a charge was tested only in PBEsol or r²SCAN, so a state that is left out might be held with the Fermi level between r²SCAN's band edge and HSE06's. Both limits lie beyond r²SCAN's own band edges, so such a state could pin the Fermi level sooner. A hole or an electron in a wide orbital that is made of a band's own states is taken to move with that band's edge from r²SCAN to HSE06. The formation energies above include that change, which is 1.84 eV for O on Zn (2+), 0.68 eV for Zn on O (2−) and 0.68 eV for Zn on O (−, spin 1/2). Far inside a band, a charge state that wasn't calculated can form first. So may one that the defect doesn't hold at the band's edge. Such a limit can therefore be too hopeful, by up to about 1 eV."]}, "run_times": {"this_property": ["Our DFT code, r²SCAN single point (8 atoms, 96 k-points): 5 s on 4 vCPUs (AMD EPYC 9R45).", "Our DFT code, HSE06 single point with band energies (8 atoms, 108 k-points, bands at 1 k-point): 26 s on 16 vCPUs (AMD EPYC).", "Our DFT code, r²SCAN single point with band energies (8 atoms, 225 k-points, bands at 4 k-points): 7 s on 4 vCPUs (Intel Xeon 6975P-C).", "Our DFT code, r²SCAN DFPT Γ-point phonons, permittivity and Born charges with their ground state (8 atoms, 160 k-points, further k-points of its own for the field's response): 1.8 min on 4 vCPUs (AMD EPYC 9R45).", "pydefect, finite-size charge corrections, 140 runs: 2 to 3 s each on 4 vCPUs, summing to 4.8 min.", "Our DFT code, r²SCAN DFPT permittivity and Born charges with their ground state (8 atoms, 160 k-points, further k-points of its own for the field's response): 32 s on 16 vCPUs (AMD EPYC).", "Our DFT code, RPA@r²SCAN dielectric matrix at one q-point with its ground state (8 atoms, 6 k-points, 848 empty bands, 150 eV screening cutoff): 21 s on 4 vCPUs (AMD EPYC).", "Our DFT code, DD-RSH-CAM single point (8 atoms, 108 k-points): 32 s on 16 vCPUs (AMD EPYC).", "Our DFT code, DD-RSH-CAM's screened stand-in single point with band energies (8 atoms, 108 k-points, bands at 1 k-point): 34 s on 16 vCPUs (AMD EPYC).", "Its runs, timed or not, include those on the perfect crystal, and any on an element, but not those behind its hull of competing phases."]}}